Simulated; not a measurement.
{"formula": "SnS", "space_group": "P4/nmm", "property": "Mössbauer parameters", "of": {"nucleus": "119Sn"}, "method": {"name": "r²SCAN+rVV10", "program": "dft", "known_error": "In our tests its isomer shifts missed 27 measured ones by 0.12 mm/s on average, and its splittings were typically a quarter off, and too large for tin(II)."}, "notes": ["The parameters are for atoms at rest. Velocities are for the γ ray of 23.87 keV. The splitting has the sign of eQVzz, for the excited level's tabulated quadrupole moment Q of −132 mb (Stone, IAEA, INDC(NDS)-0833, 2021).", "The isomer shift is against CaSnO₃ or SnO₂, from the density at the nucleus by a straight line that is fitted to the measured shifts of 27 sites. How well it ranks similar crystals hasn't been tested.", "Spin–orbit coupling is left out, which can move the gradients at and beside Sn. In our tests it moved some heavy elements' by next to nothing, and Bi's in Bi₂Se₃ by over half."], "caution": "The crystal's structure or ground state is in some doubt; see the notes after the results.", "structure": {"origin_choice": 2, "cell": {"a": 4.032, "c": 6.29}, "sites": [["Sn", "2c", 0.25, 0.25, 0.24], ["S", "2c", 0.25, 0.25, 0.8325]], "relaxed_in": "r²SCAN+rVV10", "starting_structure": "a calculated one from the Alexandria database"}, "values": {"sites": {"Sn": {"isomer_shift_mm_per_s": 3.43, "quadrupole_splitting_mm_per_s": 1.62, "Vzz_1e21_V_per_m2": -19.6, "asymmetry": 0, "Vzz_axis": "along c (towards a neighbouring S)"}}}, "ground_state": {"method": "r²SCAN+rVV10", "program": "dft", "energy_above_hull_meV_per_atom": 62, "magnetic_order": "none"}, "notes_on_the_results": {"notes": ["By Löwdin's projections, Sn's valence shell holds 1.83 s and 1.73 p electrons, of which the p orbital along the axis of Vzz holds 0.69 electrons, and the two across it 0.52 each on average. These counts move charge from anions to cations, so they compare only between sites with like neighbours, and to about 0.03 electron. In our tests an imbalance of under 0.2 electron followed the gradient poorly. In a few test crystals an s electron was worth about +3.6 mm/s of shift, and a p electron −0.4.", "The remaining notes are on the crystal's structure and ground state.", "The crystal lies 62 meV per atom above another structure of this formula, a measured one (COD 8104281) in space group Pnma.", "At its size, the gap in r²SCAN+rVV10 is typically 20 to 40% too narrow, by our tests, and can be under half the real one."]}, "run_times": {"this_property": ["r²SCAN+rVV10 single point with electric field gradients (4 atoms, 384 k-points): 4 s on 4 vCPUs (AMD EPYC).", "r²SCAN+rVV10 single point (4 atoms, 384 k-points): 7 s on 4 vCPUs (Intel Xeon).", "Together these used 44 vCPU-seconds."]}}